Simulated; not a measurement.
{"title": "Co-reactant's ligand exchange, on hydroxylated hexagonal La₂O₃(0001), with 10.0 OH per nm²: first Ta(NtBu)(NEt₂)₃ binds at O–H and loses NEt₂ as HNEt₂; and in this step H₂O replaces the grafted group's NEt₂ with OH, releasing HNEt₂", "sort": "co-reactant's ligand exchange", "process": "Steps of this sort occur in a co-reactant's half-cycle of atomic layer deposition. These molecules and this surface are one of many combinations that were calculated for comparison, and need not be a working process.", "equation": "O–Ta(NtBu)(NEt₂)₂* + H₂O → O–Ta(NtBu)(NEt₂)(OH)* + HNEt₂", "notation": "A star marks what is bound to the surface. The atoms before a grafted atom count the surface's hydrogens that its ligands have taken, and it may be bonded to more. NtBu is tert-butylimido and NEt₂ is diethylamido.", "surface": "hydroxylated hexagonal La₂O₃(0001), with 10.0 OH per nm², carrying the product of O–H* + Ta(NtBu)(NEt₂)₃ → O–Ta(NtBu)(NEt₂)₂* + HNEt₂. Its Ta atom is bonded to one O and one OH of the face's own", "molecules": ["Ta(NtBu)(NEt₂)₃, (tert-butylimido)tris(diethylamido)tantalum (TBTDET)", "H₂O, water", "HNEt₂, diethylamine"], "series": [{"series": "on several surfaces: first Ta(NtBu)(NEt₂)₃ binds at X–H and loses NEt₂ as HNEt₂; and in this step H₂O replaces the grafted group's NEt₂ with OH, releasing HNEt₂", "what_changes": "the surface", "here": "hydroxylated hexagonal La₂O₃(0001), with 10.0 OH per nm²"}], "method": {"slab": "The slab was cut from the bulk crystal, with 2 layers of five planes, of which the lowest is held. Water was split on it, at places that were sought with the learned potential PET-MAD and ranked in r²SCAN+rVV10. Its top layer is an oxyhydroxide, with one OH in twelve buried. Its back is bare and relaxed. The cell has r²SCAN+rVV10's own lattice constants. The ending has many forms. This is the lowest that a search found in this cell, and an adsorbate may bring about a lower one. For this record DFT relaxed all but the 45 held atoms of the slab's 152 (La₃₆TaC₁₂H₄₀N₃O₆₀), in a periodic cell of 11.79 by 11.79 Å at 120° (1.20 nm²) that is 30 Å high.", "dft": "Plane-wave PAW DFT in our DFT code, with a cutoff of 540 eV (around which the plane waves fade out), the Γ point alone, Gaussian smearing of 0.01 eV and a dipole correction. Each gas is one molecule in a box, at the same cutoff. Structures were converged on r²SCAN+rVV10's own forces, to 0.03 eV/Å unless a doubt says otherwise, by our optimiser, in which a learned potential only chooses the next point. Each energy is then a single point with a search for lower electronic states, magnetic ones included. The values in HSE06-D3(BJ), rev-vdW-DF2, RPBE and ωB97M-V are such single points on r²SCAN+rVV10's structures, and not those methods' own minima or saddles. RPBE has no dispersion term, so can put a state that dispersion binds, as it does a large adsorbed molecule, far too high.", "search": "Paths were searched with the potential PET-MAD (PET-MAD-S 1.6, learned from r²SCAN without spin), with D3(BJ) added. From 8 choices of reacting atoms it relaxed 229 poses with the bonds half made, tried to climb from 34 of them to saddles, and drove the bonds from 20 other starts, and found 38 paths, repeats included. The choices were of these sorts: at the grafted Ta, with the molecule's hydrogen going straight to the NEt₂; at the grafted Ta, with the molecule's proton passed on by an OH bonded to three La; at the grafted Ta, with the molecule's proton passed on by an OH bonded to two La and one Ta. A second learned potential made 151 further searches for saddles and relaxed 200 poses of the adsorbed gas. 5 of the lowest paths were then tried in DFT. The record gives one that runs downhill from the gas if there is one, and otherwise the lowest, preferring those without side reactions. Each saddle has a negative curvature in DFT, and was followed down on both sides. A lower path, or another reaction altogether, may exist. Any barrier between the gas and the path's start wasn't searched for in DFT.", "zero_point_terms": "They are harmonic, from the vibrations of 16 atoms at and around the reacting bonds, with all the others held. Each is for r²SCAN+rVV10's own states, and needn't suit a method whose value is between others. None is given for a value whose free molecule isn't wholly among those atoms.", "warnings": "The optimiser's points go through the program's interface for dynamics, which can warn of a trajectory's energy whenever the search jumps to an unrelated structure. A real change of electronic state at a given structure shows against its single point, and is then listed as a doubt."}, "known_errors": ["This sort of step missed our check against measurements. Against 4 measured apparent activation energies, of silanes with silica's OH and of water with Al–CH₃, with zero-point terms added, r²SCAN+rVV10 was off by 0.27 eV on average (31% of their mean size), and too low in 2. On the same structures the error was 0.26 eV (30%) in HSE06-D3(BJ), 0.28 eV (33%) in rev-vdW-DF2, 0.48 eV (56%) in RPBE. Of 5 differences over 0.3 eV between those cases, r²SCAN+rVV10 had the right sign in 3, and was off by 0.45 eV (55%) on average. One reference was measured in supercritical CO₂, and one is our slope through two measured rates. No barrier of a metal precursor, or on a nitride, was checked. As a rough test of energies, one molecule's ligand exchanges in r²SCAN+rVV10 released this share of a whole cycle's measured heat, which includes the film's condensation: 72% for Al₂O₃.", "In 97 random steps of this kind, searched with one potential, a second search with twice the tries found a path more than 0.1 eV lower, or one with no barrier, in 16, where barriers averaged 0.9 eV. Three slower ones hadn't ended, and neither search can find a mechanism that wasn't among its routes.", "On our structures, mostly of non-metals, VASP's single points repeated 133 of r²SCAN+rVV10's barriers to 0.008 eV on average (1% of their mean size), and 159 reaction energies to 0.012 eV (1%). A finer k-mesh moved such values by under 0.01 eV on average (under 1%), and by 0.17 eV at most.", "Energies are electronic ones, extrapolated to no smearing, with no zero-point, thermal or entropy terms and no spin–orbit coupling. They hold for this slab and coverage, and the slab's size wasn't varied for this case."], "doubts": ["Some of these results are doubtful; see the notes after them."], "reacting_bonds": {"site_and_mechanism": "at the grafted Ta, with the molecule's hydrogen going straight to the NEt₂", "bonds_to_form": ["H154–N140", "Ta108–O153"], "bonds_to_break": ["O153–H154"], "bonds_free_to_break_or_stay": ["Ta108–N140"]}, "outcome": "Two saddles were found on the path. The path's largest rise is from the path's end to the products apart.", "values": [{"quantity": "barrier", "definition": "The energy of saddle 1 less that of the adsorbed complex. It's the path's largest rise from a minimum to a later saddle. The path itself starts 0.12 eV above the latter, and no barrier between those two was calculated.", "eV": {"r²SCAN+rVV10": 0.24, "HSE06-D3(BJ)": 0.38, "rev-vdW-DF2": 0.28, "RPBE": 0.46, "ωB97M-V": 0.29}, "agreement": "The slab's 4 methods with dispersion span 0.14 eV, or 58% of r²SCAN+rVV10's value.", "zero_point_term_to_add_eV": {"r²SCAN+rVV10": -0.11}}, {"quantity": "saddle's energy from the gas", "definition": "The energy of saddle 1 less that of the reactants apart. It's negative where the saddle lies below the gas's level.", "eV": {"r²SCAN+rVV10": -0.61, "HSE06-D3(BJ)": -0.45, "rev-vdW-DF2": -0.48, "RPBE": 0.25, "ωB97M-V": -0.46}, "agreement": "The slab's 4 methods with dispersion agree on the sign, and span 0.16 eV, or 26% of r²SCAN+rVV10's value. RPBE, without dispersion, has the opposite sign to r²SCAN+rVV10.", "zero_point_term_to_add_eV": {"r²SCAN+rVV10": -0.01}}, {"quantity": "reverse barrier", "definition": "The energy of saddle 1 less that of the path's end. It's the largest such rise on the way back from the path's end.", "eV": {"r²SCAN+rVV10": 0.36, "HSE06-D3(BJ)": 0.32, "rev-vdW-DF2": 0.31, "RPBE": 0.39, "ωB97M-V": 0.47}, "agreement": "The slab's 4 methods with dispersion span 0.16 eV, or 44% of r²SCAN+rVV10's value.", "zero_point_term_to_add_eV": {"r²SCAN+rVV10": -0.18}}, {"quantity": "largest rise", "definition": "Each method's own largest rise from one state to a later one, between the reactants and the products, among the states that it calculated. In r²SCAN+rVV10 it's from the path's end to the products apart.", "eV": {"r²SCAN+rVV10": 0.52, "HSE06-D3(BJ)": 0.57, "rev-vdW-DF2": 0.4, "RPBE": 0.46, "ωB97M-V": 0.57}, "agreement": "The slab's 4 methods with dispersion span 0.17 eV, or 33% of r²SCAN+rVV10's value."}, {"quantity": "adsorption energy", "definition": "The energy of the adsorbed complex less that of the reactants apart. It's negative where the gas binds. The value includes a change of the surface's own, in which La77–O99 parted. Only places near the reacting sites were searched.", "eV": {"r²SCAN+rVV10": -0.85, "HSE06-D3(BJ)": -0.83, "rev-vdW-DF2": -0.75, "RPBE": -0.21, "ωB97M-V": -0.75}, "agreement": "The slab's 4 methods with dispersion agree on the sign, and span 0.10 eV, or 12% of r²SCAN+rVV10's value. RPBE, without dispersion, has the same sign as r²SCAN+rVV10.", "zero_point_term_to_add_eV": {"r²SCAN+rVV10": 0.11}}, {"quantity": "reaction energy", "definition": "The energy of the products apart less that of the reactants apart. It's negative where the step releases energy. The surface after was relaxed from this path's end, and may not be in its lowest form.", "eV": {"r²SCAN+rVV10": -0.45, "HSE06-D3(BJ)": -0.26, "rev-vdW-DF2": -0.39, "RPBE": -1.12, "ωB97M-V": -0.35}, "agreement": "The slab's 4 methods with dispersion agree on the sign, and span 0.19 eV, or 42% of r²SCAN+rVV10's value. RPBE, without dispersion, has the same sign as r²SCAN+rVV10."}, {"quantity": "reaction energy to the lowest product found", "definition": "The same equation's energy, to the lowest product of a separate search over sites and conformers, which a learned potential proposed and DFT relaxed. No path to that product was calculated. This case's series take this value. Its route or site, before it relaxed: at the grafted Ta, with the molecule's proton passed on by an OH bonded to three La. In it O90 is bonded to H154, La78, La73 and La81; Ta108 is bonded to N113, O93, O153, N125 and O100; O153 is bonded to H155 and Ta108; H154 is bonded to O90.", "eV": {"r²SCAN+rVV10": -0.59, "HSE06-D3(BJ)": -0.47, "rev-vdW-DF2": -0.59, "RPBE": -1.46, "ωB97M-V": -0.52}, "agreement": "The slab's 4 methods with dispersion agree on the sign, and span 0.12 eV, or 20% of r²SCAN+rVV10's value. RPBE, without dispersion, has the same sign as r²SCAN+rVV10."}, {"quantity": "reaction energy before anything leaves", "definition": "The energy of the path's end less that of the reactants apart.", "eV": {"r²SCAN+rVV10": -0.96, "HSE06-D3(BJ)": -0.77, "rev-vdW-DF2": -0.79, "RPBE": -0.14, "ωB97M-V": -0.93}, "agreement": "The slab's 4 methods with dispersion agree on the sign, and span 0.19 eV, or 20% of r²SCAN+rVV10's value. RPBE, without dispersion, has the same sign as r²SCAN+rVV10.", "zero_point_term_to_add_eV": {"r²SCAN+rVV10": 0.17}}, {"quantity": "desorption energy of what leaves", "definition": "The energy of the products apart less that of the path's end. It includes the surface's relaxation afterwards, and no barrier to it was searched for.", "eV": {"r²SCAN+rVV10": 0.52, "HSE06-D3(BJ)": 0.51, "rev-vdW-DF2": 0.4, "RPBE": -0.97, "ωB97M-V": 0.57}, "agreement": "The slab's 4 methods with dispersion agree on the sign, and span 0.17 eV, or 33% of r²SCAN+rVV10's value. RPBE, without dispersion, has the opposite sign to r²SCAN+rVV10."}], "rate_constants": {"about": "log₁₀ of rates in s⁻¹ over one saddle at one site, by harmonic transition-state theory. Each takes its method's energies, and r²SCAN+rVV10's quantum vibrations of the atoms that the zero-point terms cover, with those under 50 cm⁻¹ raised to that. The spread is that of the methods with dispersion. It isn't the whole error, since tunnelling, other paths, anharmonic motion and the other atoms' entropy are left out. None is given where a barrier is too low for the theory, or from a molecule that the method binds by under 3kT. They haven't been checked against measurements, and aren't rates of growth or etching.", "tables": [{"of": "From the adsorbed complex over saddle 1. The molecule can desorb instead, so this doesn't rank gases by how readily they react. The products lie above this saddle, so the whole step can be far slower.", "rates": [{"celsius": 100, "log10_per_second": {"r²SCAN+rVV10": 11.0, "HSE06-D3(BJ)": 9.2, "rev-vdW-DF2": 10.5, "RPBE": 8.1, "ωB97M-V": 10.4}, "spread_in_decades": 1.8}, {"celsius": 200, "log10_per_second": {"r²SCAN+rVV10": 11.4, "HSE06-D3(BJ)": 10.0, "rev-vdW-DF2": 11.0, "RPBE": null, "ωB97M-V": 10.9}, "spread_in_decades": 1.4}, {"celsius": 300, "log10_per_second": {"r²SCAN+rVV10": 11.7, "HSE06-D3(BJ)": 10.5, "rev-vdW-DF2": 11.4, "RPBE": null, "ωB97M-V": 11.3}, "spread_in_decades": 1.2}, {"celsius": 400, "log10_per_second": {"r²SCAN+rVV10": 11.9, "HSE06-D3(BJ)": 10.9, "rev-vdW-DF2": 11.6, "RPBE": null, "ωB97M-V": 11.6}, "spread_in_decades": 1.0}]}, {"of": "Backwards from the path's end over saddle 1. The molecule can desorb instead, so this doesn't rank gases by how readily they react.", "rates": [{"celsius": 100, "log10_per_second": {"r²SCAN+rVV10": 10.5, "HSE06-D3(BJ)": 11.1, "rev-vdW-DF2": 11.1, "RPBE": null, "ωB97M-V": 9.0}, "spread_in_decades": 2.1}, {"celsius": 200, "log10_per_second": {"r²SCAN+rVV10": 11.2, "HSE06-D3(BJ)": 11.6, "rev-vdW-DF2": 11.6, "RPBE": null, "ωB97M-V": 10.0}, "spread_in_decades": 1.6}, {"celsius": 300, "log10_per_second": {"r²SCAN+rVV10": 11.6, "HSE06-D3(BJ)": 11.9, "rev-vdW-DF2": 11.9, "RPBE": null, "ωB97M-V": 10.6}, "spread_in_decades": 1.3}, {"celsius": 400, "log10_per_second": {"r²SCAN+rVV10": 11.8, "HSE06-D3(BJ)": 12.1, "rev-vdW-DF2": 12.1, "RPBE": null, "ωB97M-V": 11.0}, "spread_in_decades": 1.1}]}]}, "states": {"about": "All of these are r²SCAN+rVV10's, unless a key names another method. An atom's number is its place in the cell, and a bonded neighbour is any atom within about 1.3 times the sum of the covalent radii, which at a saddle can be a mere contact. Energies count from the surface before the step, with any arriving gas far away. An imaginary wavenumber is from DFT's curvature along a direction that the optimiser's model gave, so its size is a lower limit. Stiff vibrations are the harmonic ones above 1300 cm⁻¹, of the atoms around the reacting bonds alone. A slab's gap and edges are those of the whole thin slab at its k-points, surface states and underside included, so they aren't the material's own. Where a molecule has no bound empty level, its LUMO is a state of its box. The dipole is the whole cell's, and is positive where its positive end is on top.", "in_order": [{"state": "the surface before the step", "is": "a minimum", "lengths_Å": {"Ta108–N140": 2.04}, "bonded_neighbours_Å": {"Ta108": "N113 1.81, N140 2.04, N125 2.09, O93 1.91, O100 2.23", "N140": "C141 1.45, C139 1.46, Ta108 2.04"}, "bader_charges_e": {"Ta108": 2.66, "N140": -1.22}, "gap_eV": {"r²SCAN+rVV10": 3.51, "HSE06-D3(BJ)": 4.17}, "band_edges_from_the_vacuum_eV": {"r²SCAN+rVV10": {"highest_filled": -4.68, "lowest_empty": -1.16}, "HSE06-D3(BJ)": {"highest_filled": -5.25, "lowest_empty": -1.08}}, "dipole_e_Å": 0.28}, {"state": "the arriving gas", "is": "a molecule of H₂O", "lengths_Å": {"O153–H154": 0.96}, "stiff_vibrations_per_cm": [1642, 3811, 3913], "bonded_neighbours_Å": {"O153": "H154 0.96, H155 0.96", "H154": "O153 0.96"}, "bader_charges_e": {"O153": -1.13, "H154": 0.57}, "homo_lumo_gap_eV": {"r²SCAN+rVV10": 7.22, "HSE06-D3(BJ)": 7.97}}, {"state": "the adsorbed complex", "is": "a minimum off the path, the lowest that was found with the gas whole, which may lie at another site", "energy_eV": -0.85, "lengths_Å": {"O153–H154": 0.99, "O153–La77": 2.65, "H155–La77": 2.86}, "bonded_neighbours_Å": {"La77": "O68 2.38, O71 2.41, O65 2.44, O86 2.49, O83 2.65, O89 2.65, O153 2.65", "O153": "H155 0.98, H154 0.99, La77 2.65", "H154": "O153 0.99", "H155": "O153 0.98"}, "bader_charges_e": {"La77": 2.12, "O153": -1.29, "H154": 0.63, "H155": 0.62, "sum over the atoms from the gas": -0.05}, "gap_eV": {"r²SCAN+rVV10": 3.57, "HSE06-D3(BJ)": 4.32}, "dipole_e_Å": 0.18, "other_bonds_since_the_reactants": "La77–O153 formed, and La77–O99 parted"}, {"state": "the path's start", "is": "a minimum", "energy_eV": -0.73, "lengths_Å": {"H154–N140": 1.77, "Ta108–O153": 3.31, "O153–H154": 1.01, "Ta108–N140": 2.11}, "other_bonds_since_the_reactants": "La74–O153 formed"}, {"state": "saddle 1", "is": "a saddle", "energy_eV": -0.61, "lengths_Å": {"H154–N140": 1.29, "Ta108–O153": 3.27, "O153–H154": 1.23, "Ta108–N140": 2.21}, "angles_deg": {"O153–H154–N140": 177, "Ta108–N140–H154": 88, "H154–O153–Ta108": 44, "N140–Ta108–O153": 50}, "imaginary_wavenumber_per_cm": 718, "bonded_neighbours_Å": {"Ta108": "N113 1.82, N125 2.04, N140 2.21, O93 1.90, O100 2.10", "N140": "H154 1.29, C139 1.47, C141 1.47, Ta108 2.21", "O153": "H155 0.96, H154 1.23, La74 2.73", "H154": "O153 1.23, N140 1.29"}, "bader_charges_e": {"Ta108": 2.69, "N140": -1.21, "O153": -1.25, "H154": 0.55}, "gap_eV": {"r²SCAN+rVV10": 3.81, "HSE06-D3(BJ)": 4.59}, "dipole_e_Å": 0.57, "other_bonds_since_the_reactants": "La74–O153 formed"}, {"state": "intermediate 1", "is": "a minimum", "energy_eV": -0.7, "lengths_Å": {"H154–N140": 1.07, "Ta108–O153": 3.38, "O153–H154": 1.61, "Ta108–N140": 2.32}, "other_bonds_since_the_reactants": "La74–O153 formed"}, {"state": "saddle 2", "is": "a saddle", "energy_eV": -0.66, "lengths_Å": {"H154–N140": 1.06, "Ta108–O153": 2.92, "O153–H154": 1.61, "Ta108–N140": 2.33}, "angles_deg": {"O153–H154–N140": 159, "Ta108–N140–H154": 84, "H154–O153–Ta108": 57, "N140–Ta108–O153": 59}, "imaginary_wavenumber_per_cm": 60, "bonded_neighbours_Å": {"Ta108": "N113 1.82, N125 2.01, N140 2.33, O93 1.92, O100 2.08", "N140": "H154 1.06, C141 1.48, C139 1.48, Ta108 2.33", "O153": "H155 0.96, La74 2.53", "H154": "N140 1.06"}, "bader_charges_e": {"Ta108": 2.68, "N140": -1.18, "O153": -1.28, "H154": 0.49}, "gap_eV": {"r²SCAN+rVV10": 3.66, "HSE06-D3(BJ)": 4.4}, "dipole_e_Å": 0.71, "other_bonds_since_the_reactants": "La74–O153 formed"}, {"state": "the path's end", "is": "a minimum", "energy_eV": -0.96, "lengths_Å": {"H154–N140": 1.02, "Ta108–O153": 2.18, "O153–H154": 1.91, "Ta108–N140": 2.43}, "bonded_neighbours_Å": {"Ta108": "N113 1.84, N125 2.05, N140 2.43, O93 1.99, O100 2.10, O153 2.18", "N140": "H154 1.02, C141 1.48, C139 1.48, Ta108 2.43", "O153": "H155 0.96, Ta108 2.18, La74 2.57", "H154": "N140 1.02"}, "bader_charges_e": {"Ta108": 2.72, "N140": -1.11, "O153": -1.27, "H154": 0.41}, "gap_eV": {"r²SCAN+rVV10": 3.73, "HSE06-D3(BJ)": 4.33}, "dipole_e_Å": 0.66, "other_bonds_since_the_reactants": "La74–O153 formed"}, {"state": "the surface after the step", "is": "a minimum", "lengths_Å": {"Ta108–O153": 2.05}, "stiff_vibrations_per_cm": [3784, 3808], "bonded_neighbours_Å": {"Ta108": "N113 1.84, N125 2.00, O93 2.02, O153 2.05, O100 2.10, O88 2.58", "O153": "H155 0.96, Ta108 2.05, La74 2.84"}, "bader_charges_e": {"Ta108": 2.73, "O153": -1.25}, "gap_eV": {"r²SCAN+rVV10": 3.66, "HSE06-D3(BJ)": 4.34}, "band_edges_from_the_vacuum_eV": {"r²SCAN+rVV10": {"highest_filled": -4.83, "lowest_empty": -1.17}, "HSE06-D3(BJ)": {"highest_filled": -5.4, "lowest_empty": -1.07}}, "dipole_e_Å": 0.34, "other_bonds_since_the_reactants": "La74–O153 and O88–Ta108 formed"}, {"state": "the leaving gas", "is": "a molecule of C₄H₁₁N", "lengths_Å": {"H154–N140": 1.02}, "bonded_neighbours_Å": {"N140": "H154 1.02, C141 1.45, C139 1.45", "H154": "N140 1.02"}, "bader_charges_e": {"N140": -1.04, "H154": 0.33}, "homo_lumo_gap_eV": {"r²SCAN+rVV10": 5.15, "HSE06-D3(BJ)": 5.58}}]}, "structures": {"about": "Positions in Å of the reacting groups and the atoms that hold them, with the vacuum along +z. The slab is periodic in its plane, so two bonded atoms may be printed a cell apart. The minima and saddles are r²SCAN+rVV10's.", "the path's start": "La74 2.02 7.97 16.15; O93 1.21 9.91 17.52; O100 -1.35 9.76 17.59; Ta108 0.16 9.98 19.11; N113 -0.42 8.55 20.07; N125 -0.76 11.76 19.65; C138 1.57 11.09 22.52; C139 2.03 9.94 21.63; N140 1.96 10.23 20.19; C141 3.06 11.06 19.72; C142 4.47 10.55 20.01; H143 1.68 10.83 23.57; H144 0.51 11.32 22.33; H145 2.14 12.00 22.34; H146 1.39 9.08 21.81; H147 3.05 9.65 21.90; H148 2.93 11.14 18.63; H149 3.00 12.09 20.11; H150 5.20 11.10 19.40; H151 4.75 10.68 21.05; H152 4.57 9.48 19.78; O153 2.63 7.78 19.08; H154 2.40 8.66 19.51; H155 1.94 7.18 19.39", "saddle 1": "La74 1.99 7.96 16.23; O93 1.16 9.96 17.53; O100 -1.39 9.80 17.61; Ta108 0.09 9.93 19.10; N113 -0.48 8.49 20.06; N125 -0.68 11.68 19.82; C138 1.59 10.79 22.47; C139 2.09 9.66 21.57; N140 2.04 9.97 20.13; C141 3.11 10.90 19.72; C142 4.54 10.42 20.00; H143 1.66 10.49 23.52; H144 0.55 11.01 22.24; H145 2.18 11.70 22.34; H146 1.47 8.78 21.72; H147 3.11 9.38 21.86; H148 2.98 11.03 18.64; H149 2.98 11.88 20.18; H150 5.24 11.02 19.42; H151 4.80 10.52 21.05; H152 4.67 9.37 19.72; O153 2.60 7.85 18.89; H154 2.34 8.87 19.53; H155 2.11 7.16 19.35", "saddle 2": "La74 2.03 7.95 16.17; O93 1.34 10.10 17.48; O100 -1.22 9.77 17.65; Ta108 0.30 9.85 19.08; N113 -0.36 8.50 20.12; N125 -0.40 11.53 19.92; C138 1.85 10.78 22.53; C139 2.36 9.66 21.64; N140 2.33 9.98 20.20; C141 3.34 10.98 19.80; C142 4.78 10.55 20.03; H143 1.88 10.46 23.58; H144 0.83 11.03 22.27; H145 2.47 11.68 22.45; H146 1.72 8.78 21.76; H147 3.37 9.36 21.94; H148 3.17 11.15 18.74; H149 3.15 11.92 20.32; H150 5.46 11.24 19.52; H151 5.05 10.54 21.09; H152 4.97 9.55 19.62; O153 2.38 7.84 18.68; H154 2.55 9.08 19.69; H155 2.03 7.09 19.17", "the path's end": "La74 2.12 7.97 16.04; O93 1.61 10.29 17.37; O100 -0.90 9.67 17.71; Ta108 0.71 9.75 19.06; N113 -0.14 8.63 20.24; N125 0.13 11.54 19.87; C138 2.10 10.69 22.56; C139 2.79 9.67 21.68; N140 2.81 10.04 20.25; C141 3.74 11.14 19.93; C142 5.22 10.78 20.04; H143 2.10 10.34 23.60; H144 1.07 10.82 22.24; H145 2.60 11.66 22.54; H146 2.26 8.72 21.74; H147 3.82 9.50 22.04; H148 3.53 11.44 18.90; H149 3.50 11.99 20.56; H150 5.83 11.63 19.73; H151 5.50 10.52 21.06; H152 5.47 9.94 19.38; O153 2.06 8.10 18.62; H154 3.13 9.21 19.75; H155 1.80 7.32 19.12"}, "notes_on_the_results": {"doubts": ["In the adsorbed complex, from which the barrier counts, the gas is bonded to La77 and not to the reacting site. By the saddle that hold has given way to La74–O153, and the value includes that change."]}, "run_times": ["search for the lowest product with the learned potential PET-MAD and D3(BJ), 2 runs (155 to 168 atoms): 784 to 889 s each on 16 vCPUs (AMD EPYC).", "first guesses at the step's saddles with the learned potential PET-MAD and D3(BJ), 2 runs (155 to 168 atoms): 746 to 1,038 s each on 16 vCPUs (AMD EPYC).", "relaxations with a learned potential, and not DFT, 3 runs (139 to 155 atoms): 33 to 82 s each on one shared H100.", "checks of the proposed structures with the learned potential PET-MAD and D3(BJ), 3 runs (155 to 168 atoms): 150 to 559 s each on 8 vCPUs (AMD EPYC, Intel Xeon).", "r²SCAN+rVV10 relaxation in our DFT code, with the learned potential PET-MAD choosing the steps, 17 runs (108 to 155 atoms): 55 to 334 s each on 16 vCPUs (AMD EPYC, Intel Xeon).", "r²SCAN+rVV10 single point in our DFT code, with a search for lower electronic states, 22 runs (108 to 155 atoms): 65 to 386 s each on 16 vCPUs (AMD EPYC, AMD EPYC 9755, Intel Xeon, Intel Xeon 6975P-C, Intel Xeon Platinum 8259CL, Intel Xeon Platinum 8488C).", "r²SCAN+rVV10 relaxation of a molecule in our DFT code, with the learned potential PET-MAD choosing the steps (60 atoms): 102 s on 16 vCPUs (AMD EPYC).", "r²SCAN+rVV10 single point of a molecule in our DFT code, with a search for lower electronic states (60 atoms): 69 s on 16 vCPUs (AMD EPYC).", "search for the step's paths with the learned potential PET-MAD and D3(BJ) (155 atoms): 12,310 s on 16 vCPUs (AMD EPYC).", "searches for saddles and their ends with a learned potential, and not DFT, 3 runs (155 atoms): 34 to 654 s each on one shared H100.", "turning groups about their bonds, with no energies: 4 s on 4 vCPUs (AMD EPYC).", "r²SCAN+rVV10 relaxation of a molecule in our DFT code, with the learned potential PET-MAD choosing the steps, 3 runs (3 to 16 atoms): 12 to 77 s each on 8 vCPUs (AMD EPYC, Intel Xeon).", "r²SCAN+rVV10 single point of a molecule in our DFT code, with a search for lower electronic states, 3 runs (3 to 16 atoms): 15 to 233 s each on 8 vCPUs (AMD EPYC, Intel Xeon).", "r²SCAN+rVV10 search for saddles and their ends in our DFT code, with the learned potential PET-MAD choosing the steps (155 atoms): 1,714 s on 16 vCPUs (Intel Xeon).", "rev-vdW-DF2 single point in our DFT code, with a search for lower electronic states, 2 runs (139 to 152 atoms): 190 to 227 s each on 16 vCPUs (Intel Xeon, Intel Xeon Platinum 8259CL).", "RPBE single point in our DFT code, with a search for lower electronic states, 2 runs (139 to 152 atoms): 88 to 120 s each on 16 vCPUs (AMD EPYC 9755, Intel Xeon).", "HSE06-D3(BJ) single point in our DFT code, with a search for lower electronic states, 2 runs (139 to 152 atoms): 251 to 403 s each on 16 vCPUs (AMD EPYC, Intel Xeon).", "ωB97M-V single point in our DFT code, with a search for lower electronic states, 2 runs (139 to 152 atoms): 2,032 to 3,669 s each on 16 vCPUs (Intel Xeon, Intel Xeon 6975P-C).", "rev-vdW-DF2 single point of a molecule in our DFT code, with a search for lower electronic states, 2 runs (3 to 16 atoms): 11 to 31 s each on 8 vCPUs (AMD EPYC, Intel Xeon).", "RPBE single point of a molecule in our DFT code, with a search for lower electronic states, 2 runs (3 to 16 atoms): 6 to 81 s each on 8 vCPUs (AMD EPYC, Intel Xeon).", "HSE06-D3(BJ) single point of a molecule in our DFT code, with a search for lower electronic states, 2 runs (3 to 16 atoms): 12 to 41 s each on 8 vCPUs (AMD EPYC, Intel Xeon).", "ωB97M-V single point of a molecule in our DFT code, with a search for lower electronic states, 2 runs (3 to 16 atoms): 34 to 107 s each on 8 vCPUs (AMD EPYC, Intel Xeon).", "rev-vdW-DF2 single points on 5 structures in our DFT code, with a search for lower electronic states (155 atoms): 397 s on 16 vCPUs (AMD EPYC).", "RPBE single points on 5 structures in our DFT code, with a search for lower electronic states (155 atoms): 406 s on 16 vCPUs (Intel Xeon).", "HSE06-D3(BJ) single points on 5 structures in our DFT code, with a search for lower electronic states (155 atoms): 2,647 s on 16 vCPUs (Intel Xeon 6975P-C).", "ωB97M-V single points on 5 structures in our DFT code, with a search for lower electronic states (155 atoms): 12,169 s on 16 vCPUs (Intel Xeon 6975P-C).", "r²SCAN+rVV10 force constants by finite differences in our DFT code, 6 runs (139 to 155 atoms): 478 to 3,386 s each on 16 vCPUs (AMD EPYC, AMD EPYC 9755, Intel Xeon).", "r²SCAN+rVV10 force constants by finite differences in our DFT code, 2 runs (3 to 16 atoms): 35 to 268 s each on 8 vCPUs (AMD EPYC, Intel Xeon)."]}